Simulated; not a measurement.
{"formula": "Ta2PdS6", "space_group": "C2/m", "property": "point defect", "of": {"defect": "S vacancy", "site": ["S", "4i", 0.3397, 0, 0.4592]}, "method": {"name": "r²SCAN+rVV10 supercell at one k-point, searched from several starting structures in PBEsol, corrected for its size, and set against HSE06's band edges", "program": "VASP 6.6.1, with our DFT code for the band edges and the permittivity, and pydefect 0.10.1 for the correction", "known_error": "Seven anion vacancies' levels were 0.6 eV from measured ones on average; formation energies were 0.5 eV off for Schottky and Frenkel pairs, nearly all in halides, and a like calculation of neutral oxygen vacancies was 0.8 eV off; those tests had no host whose gap r²SCAN closes."}, "notes": ["The values leave out spin–orbit coupling."], "caution": "Some of these results are doubtful; see the notes after them.", "values": {"host_band_gap_eV": 0.3, "stable_charges": [2, 1, 0], "further_charges_may_be_stable": true, "transition_levels": [{"charges": "+2/+1", "above_valence_band_eV": 0.23, "below_conduction_band_eV": 0.07, "kind": "shallow donor"}, {"charges": "+1/0", "above_valence_band_eV": 0.29, "below_conduction_band_eV": 0.02, "kind": "shallow donor"}], "formation_energy_with_fermi_level_at_valence_band_top_eV": {"+2": 0.92, "+1": 1.16, "0": 1.45}, "formation_energy_with_fermi_level_in_mid_gap_eV": 1.23, "growth_for_these_energies": {"favours_the_defect": "most", "chemical_potentials_from_elements_at_0_K_eV": {"S": -0.56}, "in_equilibrium_with": ["solid Ta₂Pd₃S₈ (structure by analogy)", "solid Pd₉Ta₂₀S₅₀ from the Materials Project"]}, "opposite_growth": {"chemical_potentials_from_elements_at_0_K_eV": {"S": 0.0}, "in_equilibrium_with": ["elemental S"], "adds_to_formation_energy_eV": 0.56}}, "structure": {"cell": {"a": 11.893, "b": 3.278, "c": 9.992, "beta": 115.71}, "sites": [["Pd", "2a", 0, 0, 0], ["Ta", "4i", 0.3151, 0, 0.7059], ["S", "4i", 0.0128, 0, 0.241], ["S", "4i", 0.2172, 0, 0.1277], ["S", "4i", 0.3397, 0, 0.4592]], "relaxed_in": "r²SCAN+rVV10", "starting_structure": "a measured one from the Crystallography Open Database"}, "ground_state": {"method": "r²SCAN+rVV10", "program": "our DFT code", "energy_above_hull_meV_per_atom": 0, "magnetic_order": "none"}, "notes_on_the_results": {"notes": ["Charges from +2 to 0 were calculated, in a supercell of 54 atoms whose images lie 9.8 Å apart. There, at one mean-value k-point, away from Γ, VASP relaxed seven defect structures with PBEsol, and then, with r²SCAN+rVV10, the best at each charge that the defect held. A relaxation stops, often at its first step in the second functional, once it is predicted to gain under 4 meV more in the first or 8 meV in the second, and that gain is counted. One that runs out of steps may have up to 50 meV left. The size correction (after Kumagai and Oba) uses a static permittivity of 6 to 62 by axis, from our DFT code's perturbation theory with r²SCAN. That functional gives this crystal next to no gap, so the permittivity is a rough one, from a coarse k-mesh that avoids the points of high symmetry, and with the response to a field in HSE06. Of three sites it is on the one that is lowest at a charge of +2, by 0.01 and 0.94 eV in PBEsol. Its other charges were started only there, and on another site its levels may differ.", "Aligned by the mean electrostatic potential, HSE06's valence-band top lies 0.30 eV below r²SCAN+rVV10's, and its conduction-band bottom 0.09 eV above r²SCAN+rVV10's, whose bands overlap by 0.08 eV with the supercell's settings. Since its bands meet or nearly do, r²SCAN+rVV10's edges needn't be the same states as HSE06's, so whatever rests on them is rough. Unless it is said below, a deep level stays put while those edges move, so its depth changes by that edge's shift.", "The level (+2/+1) is shallow: no deeper state of its electron was found by a search that began in PBEsol, and a hydrogen-like model with a calculated band mass of 0.39 free-electron masses binds it by roughly 0.07 eV. The level (+1/0) is shallow: no deeper state of its electron was found by a search that began in PBEsol, and a hydrogen-like model with a calculated band mass of 0.39 free-electron masses binds it by roughly 0.017 eV.", "At a charge of +2, its 3 nearest Ta (at first 2.48 to 2.60 Å away) move about 0.2 Å outwards, and its nearest S (at first 2.98 Å away) moves about 0.35 Å inwards.", "This method can miss carriers that trap themselves on low-spin Co in its oxides, so it may miss one on Pd here, and a shallow level may in truth be deep. No run was made at a negative charge, since the search stops where PBEsol shows no level of the defect's own for more electrons, so such a state isn't ruled out.", "With so narrow a gap in r²SCAN the bands are far from parabolic, so the band mass is rough, and so is a shallow level's depth.", "The remaining notes are on the crystal's structure and ground state.", "The ground state's bands, in r²SCAN+rVV10, touch or overlap only slightly, and that functional can close a real gap."]}, "run_times": {"this_property": ["Our DFT code, r²SCAN single point (9 atoms, 54 k-points): 6 s on 4 vCPUs (AMD EPYC).", "Our DFT code, r²SCAN single point (9 atoms, 525 k-points): 9 s on 16 vCPUs (AMD EPYC).", "Our DFT code, r²SCAN single point with band energies, 3 runs (9 atoms, 288 k-points): from 7 s (bands at 63 k-points) to 29 s (bands at 1,215 k-points) on 16 vCPUs, summing to 50 s.", "Our DFT code, r²SCAN single point with band energies (9 atoms, 288 k-points, bands at 25 k-points): 15 s on 4 vCPUs (AMD EPYC).", "Our DFT code, HSE06 single point with band energies, 3 runs (9 atoms, 108 k-points): from 2.1 min (bands at 6 k-points) to 2.4 min (bands at 11 k-points) on 16 vCPUs (AMD EPYC), summing to 6.8 min.", "Our DFT code, HSE06 single point (9 atoms, 108 k-points): 93 s on 16 vCPUs (AMD EPYC).", "Our DFT code, r²SCAN single point with band energies (9 atoms, 108 k-points, bands at 4 k-points): 9 s on 4 vCPUs (AMD EPYC).", "Our DFT code, r²SCAN DFPT permittivity and Born charges with their ground state, stopped by an error (9 atoms, 54 k-points): 68 s on 16 vCPUs (AMD EPYC).", "Our DFT code, HSE06 DFPT permittivity and Born charges with their ground state (9 atoms, 54 k-points): 29 min on 16 vCPUs (AMD EPYC).", "Our DFT code, r²SCAN DFPT Γ-point phonons with their ground state (9 atoms, 54 k-points): 3.5 min on 16 vCPUs (AMD EPYC).", "pydefect, finite-size charge corrections, 7 runs: 2 to 3 s each on 4 vCPUs (AMD EPYC), summing to 19 s.", "Its runs, timed or not, include those on the perfect crystal, and any on an element, but not those behind its hull of competing phases."]}}